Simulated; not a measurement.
{"formula": "Bi6UO12", "space_group": "R-3", "property": "electric field gradients and quadrupole couplings", "method": {"name": "r²SCAN", "program": "dft", "known_error": "In our tests on 74 crystals, 83 quadrupole couplings of various elements lay typically 10% from the measured ones, and within 25% four times in five, though small ones can be far off."}, "notes": ["The gradients are for atoms at rest. Vzz is the tensor's principal value of largest size. A coupling is the size of eQVzz/h, for the isotope's tabulated quadrupole moment Q (Stone, IAEA, INDC(NDS)-0833, 2021, and for Bi arXiv:2503.19488). A site's number counts its element's sites in the structure's order. The gradients are calculated with harder PAW data than usual, which can change the gradients at elements other than Bi by about a tenth.", "Spin–orbit coupling is left out, which can move the gradients at and beside Bi and U. In our tests it moved some heavy elements' by next to nothing, and Bi's in Bi₂Se₃ by over half.", "The remaining notes are on the crystal's structure and ground state.", "Where empty 5f levels set the gap, that in r²SCAN can be far narrower than a hybrid functional's, and we haven't tested it against measurement.", "With spin–orbit coupling a gap in r²SCAN is usually too narrow, so it needn't be nearer the real one than the gap without."], "caution": "Some of these results are doubtful; see the notes after them.", "values": {"sites": {"Bi": {"Vzz_1e21_V_per_m2": -30.1, "asymmetry": 0.57, "Vzz_axis": "at 51° to its shortest bond (to O)", "isotope": "209Bi", "quadrupole_coupling_size_MHz": 307, "highest_NQR_line_MHz": 49.9}, "U": {"Vzz_1e21_V_per_m2": 1.63, "asymmetry": 0.0}, "O1": {"Vzz_1e21_V_per_m2": 4.62, "asymmetry": 0.31, "isotope": "17O", "quadrupole_coupling_size_MHz": 2.86, "highest_NQR_line_MHz": 0.842}, "O2": {"Vzz_1e21_V_per_m2": 6.61, "asymmetry": 0.91, "isotope": "17O", "quadrupole_coupling_size_MHz": 4.09, "highest_NQR_line_MHz": 1.1}}}, "structure": {"cell": {"a": 10.614, "c": 9.598}, "sites": [["Bi", "18f", 0.0438, 0.2336, 0.6564], ["U", "3a", 0, 0, 0], ["O", "18f", 0.0384, 0.1773, 0.877], ["O", "18f", 0.0372, 0.1952, 0.3844]], "relaxed_in": "r²SCAN", "starting_structure": "a calculated one from the Alexandria database"}, "ground_state": {"method": "r²SCAN", "program": "dft", "energy_above_hull_meV_per_atom": 0, "magnetic_order": "none"}, "notes_on_the_results": {"notes": ["By Löwdin's projections, Bi's p orbital along the axis of Vzz holds 0.63 electrons, and the two across it 0.52 each on average. These counts move charge from anions to cations, so they compare only between sites with like neighbours, and to about 0.03 electron. In our tests an imbalance of under 0.2 electron followed the gradient poorly.", "Where the asymmetry is near 1, Vzz's sign and axis say little."]}, "run_times": {"this_property": ["r²SCAN single point with electric field gradients (19 atoms, 144 k-points, 800 eV cutoff): 27 s on 16 vCPUs (Intel Xeon).", "r²SCAN single point (19 atoms, 144 k-points): 13 s on 16 vCPUs (Intel Xeon).", "Together these used 11 vCPU-minutes."]}}